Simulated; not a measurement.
{"formula": "Ta2N", "space_group": "P-31m", "property": "dilute substitutional solute", "of": {"solute": "S"}, "method": {"name": "r²SCAN supercell, relaxed in a fixed cell and corrected for its strain", "program": "dft", "known_error": "In pure non-magnetic metals, plain r²SCAN missed 22 measured heats of solution by 0.13 eV on average and up to 0.5, 32 changes of volume by 0.6 Å³ and up to 3.8, with transition metals' the worst, and 18 bindings with a vacancy by 0.07 eV and up to 0.2, and all three heats at saturation were 0.3 to 0.7 eV too high; no compound was checked."}, "notes": ["One atom of S took the place of one of N or Ta in a supercell of 72 atoms that repeats every 9.9 Å, and the atoms were relaxed in the fixed cell. Each of three unlike sites was calculated.", "No site between the atoms was calculated. Each relaxation kept its starting symmetry, so a lower form with less would have been missed. Zero-point motion and the entropy of vibrations are left out.", "An element's sites are numbered in the order in which the structure lists them.", "The values leave out spin–orbit coupling."], "caution": "Some of these results are doubtful; see the notes after them.", "structure": {"cell": {"a": 5.292, "c": 4.928}, "sites": [["Ta", "6k", 0.3333, 0, 0.2466], ["N", "1a", 0, 0, 0], ["N", "2d", "1/3", "2/3", 0.5]], "relaxed_in": "r²SCAN", "starting_structure": "a calculated one from the Materials Project"}, "values": {"replaces": "N", "site": ["N", "2d", "1/3", "2/3", 0.5], "heat_of_solution_from_its_element_eV": 0.25, "chemical_potential_of_the_replaced_atom_for_that_heat_from_its_element_eV": -3.08, "heat_of_solution_at_saturation_eV": 2.44, "change_of_volume_Å3_per_solute_atom": 11.0}, "ground_state": {"method": "r²SCAN", "program": "dft", "energy_above_hull_meV_per_atom": 0, "magnetic_order": "none"}, "notes_on_the_results": {"notes": ["Its heat of solution on N2 is 0.25 eV, counted from orthorhombic S₈ (space group Fddd). That is for the growth of the host that favours the solute most, with a chemical potential, counted from the element at 0 K, of −3.08 eV for N, in equilibrium with solid Ta₈N from our own calculations. It would be 0.86 eV on N1 and 1.91 eV on Ta, in the growth that favours each. At saturation the heat on N2 is 2.44 eV, with chemical potentials, counted from the elements at 0 K, of −2.18 eV for S and −3.08 eV for N, in equilibrium with solid Ta₃S₂ from the Materials Project and solid Ta₆S from the Materials Project. The higher that is, the less dissolves.", "Relaxing moves the nearest atoms: 6 Ta by 0.15 Å outwards on average. By the cell's stress and the host's bulk modulus, each atom of S would swell the crystal by 11.0 Å³, or 83% of a mean atom's volume. For the fixed cell's strain, 0.08 eV has been taken off its energy there. For so large a misfit, larger cells changed the heats by up to 0.2 eV in our tests. No moment was put on the solute."]}, "run_times": {"this_property": ["Choice of a supercell: 2 s on 16 vCPUs (Intel Xeon).", "r²SCAN single point, 3 runs (9 atoms, 1,200 k-points): 18 to 19 s each on 4 vCPUs (AMD EPYC), summing to 55 s.", "r²SCAN single point, 6 runs (72 atoms): from 42 s (3×3×3 k-mesh, spin-polarised) to 3.8 min (150 k-points) on 16 vCPUs (AMD EPYC), summing to 10 min.", "r²SCAN relaxation in a fixed cell, 6 runs (72 atoms, 3×3×3 k-mesh): from 37 s (4 steps) to 98 s (9 steps) on 16 vCPUs (AMD EPYC), summing to 6.3 min.", "Together these used 4.5 vCPU-hours.", "Its runs, timed or not, include those on the perfect crystal, but not any shared ones behind its elements' energies and its competing phases."]}}